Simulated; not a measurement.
{"formula": "Ti6Ni7Ga16", "space_group": "Fm-3m", "property": "optical response and colour of a metal", "method": {"name": "r²SCAN", "program": "dft", "known_error": "In our tests on 21 metals, its reflectance near 633 nm missed the measured one by 4 percentage points in the median, but by 19 to 28 in copper, TiN and AuAl₂, and in an earlier test by 38 in VN."}, "notes": ["The spectrum is that of independent particles, without local fields or spin–orbit coupling. The free electrons' damping isn't calculated, but taken as 0.1 eV. The transitions between bands are smeared by 0.1 eV, and their lifetimes, which would smooth peaks and dips, are left out.", "A reflectance is a flat surface's at normal incidence, and the colour is that of its mirror reflection in daylight. They and ε are means over polarisations. The film is free-standing and has that mean ε, and the sunlight is AM1.5G. The sphere is far smaller than the wavelength, and a value for a range is a mean over photon energy. The dip is the lowest clear local minimum from 390 to 750 nm, and its place is only rough.", "The lowest plasmon is taken as the first energy at which ε₁ rises through zero with an ε₂ under 2, or under 5 if that zero is sharp. The strongest peak of energy loss can lie far higher. Over 8 eV ε₁ often grazes zero, so the plasmon can be many eV wide, and another zero could have counted. Its energy hasn't been tested against measurement."], "structure": {"cell": {"a": 11.758}, "sites": [["Ti", "24e", 0.2938, 0, 0], ["Ni", "4a", 0, 0, 0], ["Ni", "24d", 0, 0.25, 0.25], ["Ga", "32f", 0.1231, 0.1231, 0.1231], ["Ga", "32f", 0.3496, 0.3496, 0.3496]], "relaxed_in": "r²SCAN", "starting_structure": "a calculated one from the Materials Project"}, "values": {"unscreened_plasma_energy_of_free_electrons_eV": 2.06, "lowest_plasmon_eV": 16.73, "interband_onset_eV": null, "reflectance_percent": {"450 nm": 49, "550 nm": 54, "633 nm": 57, "650 nm": 57}, "permittivity_at_633_nm": {"ε1": 3.5, "ε2": 28}, "dip_in_reflectance": {"wavelength_nm": 400, "reflectance_percent": 37}, "interband_ε2": {"0.5 eV": 55, "0.75 eV": 40, "1 eV": 37, "1.25 eV": 35, "1.5 eV": 22, "2 eV": 27, "3 eV": 10, "5 eV": 15}, "colour_CIELAB": {"L*": 79, "a*": 0, "b*": 6, "C*": 6}, "sunlight_absorbed_by_an_opaque_piece_percent": 45, "daylight_through_a_10_nm_film_percent": 21, "absorption_of_a_small_sphere_in_water_um2_per_um3": {"400 to 700 nm": 15, "700 to 1350 nm": 4.5}, "mean_interband_ε2_from_800_to_2500_nm": 36}, "ground_state": {"method": "r²SCAN", "program": "dft", "energy_above_hull_meV_per_atom": 36, "magnetic_order": "none"}, "notes_on_the_results": {"notes": ["The mean ε₁ first rises through zero at 0.25 eV, but with an ε₂ of 98 that is too damped to count as a plasmon. The lowest zero that is sharp, or has little loss, is the plasmon at 16.73 eV.", "Up to 8 eV, the mean ε₂ of the transitions between bands has local peaks of 29 at 1.9 eV and 17 at 4.3 eV. It is already over 1 at 0.3 eV, the lowest energy that is looked at, so no onset is given. A clear window, in which it stays under 1 just above the plasmon, is looked for only where the plasmon lies under 5 eV.", "Between 0.5 and 5 eV, a small sphere of it in water absorbs with its most prominent peak at 2.96 eV, where its cross-section for each volume is 25 μm² per μm³ and ε is 1.2 + 11i. By 5 eV that cross-section has risen further, to 36. The sphere's plasmon needs ε₁ near −3.5 and a small ε₂."]}, "run_times": {"this_property": ["r²SCAN single point with independent-particle optics (29 atoms, 6×6×6 k-mesh, 190 empty bands): 33 min on 16 vCPUs (AMD EPYC)."]}}